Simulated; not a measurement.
{"formula": "LaAg5Ga2", "space_group": "Immm", "property": "Bader charges", "method": {"name": "r²SCAN, with Bader's analysis of the density", "program": "our DFT code", "known_error": "In our tests on over 100 crystals, our DFT code's and VASP's mean charges of an element differed by 0.01 e in the median, and by about 0.3 e at most, in perchlorates, where our DFT code's match a calculation with all the electrons."}, "notes": ["Sites are numbered by element in the order of the structure's list, and are given only where an element's atoms differ by 0.05 e or more.", "A Bader charge is not an oxidation state: in a salt it's usually smaller, and in an alloy it also counts how the atoms share the space.", "Our own script averages the atoms' charges, and gives any maximum of the density on a bond between two like atoms of a non-metal or metalloid to those atoms.", "Electrons between the atoms, as in an electride, count as an atom's unless the density has a maximum there."], "values": {"mean_charges_e": {"La": 1.56, "Ag": -0.3, "Ga": -0.03}, "charges_of_unlike_sites_e": {"Ag1": -0.22, "Ag2": -0.32}, "mean_basin_volumes_Å3": {"La": 24.0, "Ag": 20.5, "Ga": 17.1}}, "structure": {"cell": {"a": 4.193, "b": 7.619, "c": 10.054}, "sites": [["La", "2a", 0, 0, 0], ["Ag", "2d", 0.5, 0, 0.5], ["Ag", "8l", 0, 0.1854, 0.3542], ["Ga", "4j", 0.5, 0, 0.2406]], "relaxed_in": "r²SCAN", "starting_structure": "a calculated one from the Alexandria database"}, "ground_state": {"method": "r²SCAN", "program": "our DFT code", "energy_above_hull_meV_per_atom": 98, "magnetic_order": "none"}, "run_times": {"this_property": ["Our DFT code, r²SCAN single point with Bader charges (8 atoms, 540 k-points): 32 s on 4 vCPUs (AMD EPYC)."]}}